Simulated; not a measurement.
{"formula": "MgPt2Sn2", "space_group": "Pmmn", "property": "electric field gradients and quadrupole couplings", "method": {"name": "r²SCAN", "program": "dft", "known_error": "These runs use's own PAW data, which differ from the ground state's."}, "notes": ["The gradients are for atoms at rest. Vzz is the tensor's principal value of largest size. A coupling is the size of eQVzz/h, for the isotope's tabulated quadrupole moment Q (Stone, IAEA, INDC(NDS)-0833, 2021). A site's number counts its element's sites in the structure's order.", "Spin–orbit coupling is left out, which can move the gradients at and beside Pt and Sn. In our tests it moved some heavy elements' by next to nothing, and Bi's in Bi₂Se₃ by over half."], "caution": "Some of these results are doubtful; see the notes after them.", "values": {"sites": {"Mg": {"Vzz_1e21_V_per_m2": 0.54, "asymmetry": 0.83, "isotope": "25Mg", "quadrupole_coupling_size_MHz": 2.57, "highest_NQR_line_MHz": 0.7}, "Pt1": {"Vzz_1e21_V_per_m2": 3.57, "asymmetry": 0.15, "Vzz_axis": "along c"}, "Pt2": {"Vzz_1e21_V_per_m2": -2.96, "asymmetry": 0.29, "Vzz_axis": "along b"}, "Sn1": {"Vzz_1e21_V_per_m2": -7.16, "asymmetry": 0.05}, "Sn2": {"Vzz_1e21_V_per_m2": -10.8, "asymmetry": 0.07}}}, "structure": {"origin_choice": 2, "cell": {"a": 4.472, "b": 4.603, "c": 9.591}, "sites": [["Mg", "2a", 0.25, 0.25, 0.1725], ["Pt", "2b", 0.25, 0.75, 0.3363], ["Pt", "2b", 0.25, 0.75, 0.9903], ["Sn", "2a", 0.25, 0.25, 0.492], ["Sn", "2a", 0.25, 0.25, 0.831]], "relaxed_in": "r²SCAN", "starting_structure": "a calculated one from the Alexandria database"}, "ground_state": {"method": "r²SCAN", "program": "dft", "energy_above_hull_meV_per_atom": 52, "magnetic_order": "none"}, "notes_on_the_results": {"notes": ["At Pt1, a coarser mesh of k-points changes the gradient by 11%.", "At Pt2, a coarser mesh of k-points changes the gradient by 10%.", "By Löwdin's projections in the DFT code, Pt1's d orbitals hold 9.15 electrons, and dxy + dx²−y² − (dxz + dyz)/2 − dz² is −0.01, with z along the axis of Vzz; Pt2's d orbitals hold 9.29 electrons, and dxy + dx²−y² − (dxz + dyz)/2 − dz² is +0.01, with z along the axis of Vzz. These counts move charge from anions to cations, so they compare only between sites with like neighbours, and to about 0.03 electron. A positive imbalance makes Vzz more positive, but uneven p orbitals, which aren't counted, often outweigh it.", "The gradient at Pt1 and Pt2 is what is left of large parts that cancel.", "At Mg, Sn1 and Sn2, a coarser mesh of k-points may change the gradient by up to a quarter, or by 0.04 × 10²¹ V/m² where it is small.", "We haven't compared a gradient at Pt1 and Pt2 with measurement, so the known error doesn't cover it.", "Where the asymmetry is near 1, Vzz's sign and axis say little."]}, "run_times": {"this_property": ["r²SCAN single point with electric field gradients (10 atoms, 2,028 k-points): 5.6 min on 4 vCPUs (Intel Xeon).", "r²SCAN single point with electric field gradients on a coarser k-mesh as a check (10 atoms, 968 k-points): 1.9 min on 4 vCPUs (Intel Xeon).", "r²SCAN single point (10 atoms, 448 k-points): 34 s on 4 vCPUs (AMD EPYC).", "Together these used 32 vCPU-minutes."]}}